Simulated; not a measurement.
{"formula": "HgC12N6H8Br2", "space_group": "P-1", "property": "electronic permittivity and Born charges", "method": {"name": "HSE06 perturbation theory, with the ions held, on the structure from r²SCAN+rVV10", "program": "dft", "known_error": "In our tests of HSE06 on 19 crystals without moments, the electronic permittivity was typically 2% from the measured one, and at worst 35% too low, but no tested crystal was molecular or hydrogen-bonded."}, "notes": ["The indices and the reflectance, at normal incidence, hold well below the gap and above the vibrations, and the polarisability is by Clausius and Mossotti's relation. A single permittivity is a mean over directions, and the single index and the reflectance follow from the mean electronic permittivity. The principal indices are listed lowest first, and the birefringence is their spread.", "Tensors have x along a and y in the plane of a and b, and a Born tensor is that of the atom at its site's listed position, with a row for each direction of the field. An element's sites are numbered in the structure's order.", "The structure's stability wasn't tested in HSE06.", "The values leave out spin–orbit coupling.", "The remaining notes are on the crystal's structure and ground state.", "The gap in r²SCAN+rVV10 is typically 20 to 30% too narrow, by our tests."], "caution": "Some of these results are doubtful; see the notes after them.", "structure": {"cell": {"a": 7.424, "b": 7.664, "c": 7.414, "alpha": 114.87, "beta": 92.88, "gamma": 109.2}, "sites": [["Hg", "1a", 0, 0, 0], ["C", "2i", 0.1505, 0.5072, 0.4194], ["C", "2i", 0.3263, 0.5156, 0.3344], ["C", "2i", 0.3436, 0.486, 0.8101], ["C", "2i", 0.3441, 0.2986, 0.6652], ["C", "2i", 0.4886, 0.703, 0.4099], ["C", "2i", 0.4871, 0.3349, 0.1221], ["N", "2i", 0.0037, 0.3211, 0.3566], ["N", "2i", 0.1489, 0.6869, 0.5625], ["N", "2i", 0.3252, 0.3353, 0.1908], ["H", "2i", 0.216, 0.4944, 0.8724], ["H", "2i", 0.2153, 0.1555, 0.6087], ["H", "2i", 0.4844, 0.8446, 0.5277], ["H", "2i", 0.482, 0.1858, 0.0073], ["Br", "2i", 0.1383, 0.8291, 0.1652]], "relaxed_in": "r²SCAN+rVV10", "starting_structure": "a measured one from the Crystallography Open Database"}, "values": {"electronic_permittivity": 3.38, "refractive_index": 1.84, "principal_refractive_indices": [1.66, 1.775, 2.055], "birefringence": 0.396, "reflectance_below_the_gap": 0.087, "electronic_polarisability_Å3_per_formula_unit": 37.2, "electronic_permittivity_tensor": [[4.01, 0.24, -0.46], [0.24, 3.1, 0.08], [-0.46, 0.08, 3.02]], "born_charges_e": [{"site": "Hg", "mean": 2.25, "tensor": [[1.65, -0.38, 0.5], [-0.25, 2.73, 0.57], [0.63, 0.51, 2.38]]}, {"site": "C1", "mean": 0.74, "tensor": [[1.76, 0.05, -0.33], [0.32, -0.02, -0.68], [-0.31, -0.63, 0.48]]}, {"site": "C2", "mean": 0.05, "tensor": [[-0.15, 0.26, 0.21], [-0.2, 0.18, 0.16], [-0.03, -0.02, 0.12]]}, {"site": "C3", "mean": -0.18, "tensor": [[-0.08, 0.48, 0.33], [-0.09, -0.2, -0.05], [-0.09, -0.32, -0.26]]}, {"site": "C4", "mean": 0.12, "tensor": [[0.31, 0.09, -0.14], [0.23, 0.12, 0.06], [0.02, 0.14, -0.06]]}, {"site": "C5", "mean": -0.23, "tensor": [[-0.46, -0.23, 0.08], [-0.21, -0.18, 0.08], [0, 0, -0.05]]}, {"site": "C6", "mean": -0.01, "tensor": [[-0.36, -0.53, -0.25], [-0.01, 0.11, 0.08], [0.22, 0.31, 0.23]]}, {"site": "N1", "mean": -0.33, "tensor": [[-0.51, -0.37, -0.2], [0.39, -0.05, -0.13], [0.24, 0.45, -0.44]]}, {"site": "N2", "mean": -0.38, "tensor": [[-0.72, 0.5, 0.49], [-0.45, -0.07, 0.5], [-0.08, -0.16, -0.36]]}, {"site": "N3", "mean": -0.57, "tensor": [[-0.34, -0.37, -0.39], [-0.11, -0.79, -0.36], [-0.11, -0.09, -0.58]]}, {"site": "H1", "mean": 0.19, "tensor": [[0.18, -0.03, -0.04], [0.02, 0.24, 0.05], [-0.03, -0.01, 0.15]]}, {"site": "H2", "mean": 0.15, "tensor": [[0.1, -0.04, -0.03], [-0.03, 0.1, -0.04], [-0.07, 0, 0.24]]}, {"site": "H3", "mean": 0.17, "tensor": [[0.2, 0.05, 0.11], [0.01, 0.17, -0.04], [0.09, 0, 0.15]]}, {"site": "H4", "mean": 0.1, "tensor": [[0.15, 0.1, 0.04], [0, 0.11, -0.05], [0.01, -0.07, 0.05]]}, {"site": "Br", "mean": -0.95, "tensor": [[-0.89, 0.22, -0.13], [0.24, -1.1, 0.13], [-0.16, 0.15, -0.85]]}]}, "ground_state": {"method": "r²SCAN+rVV10", "program": "dft", "energy_above_hull_meV_per_atom": 337, "magnetic_order": "none"}, "notes_on_the_results": {"notes": ["Where the gap without exact exchange is narrow or closed, as it is here, HSE06's electronic permittivity can be far off.", "The remaining notes are on the crystal's structure and ground state.", "Its volume ends 6% smaller and its cell's c ends 6% shorter than in the measured structure from which it began. The calculation leaves out thermal and zero-point expansion."]}, "run_times": {"this_property": ["HSE06 single point (29 atoms, 3×3×3 k-mesh): 37 s on 16 vCPUs (Intel Xeon).", "HSE06 DFPT permittivity and Born charges with their ground state (29 atoms, 3×3×3 k-mesh, further k-points of its own for the field's response): 4.4 min on 32 vCPUs (Intel Xeon).", "Together these used 2.5 vCPU-hours."]}}